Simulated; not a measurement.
{"formula": "InGa7N8", "space_group": "Cm", "property": "point defect", "of": {"defect": "Tm on In's site"}, "method": {"name": "HSE06 supercell at one k-point, with the atoms held where r²SCAN left them after a search in PBEsol, and corrected for its size, with the 4f electrons of Tm held in the core, as many as Tm³⁺ has", "program": "VASP 6.6.1, with our DFT code for the band gap and the permittivities, and pydefect 0.10.1 for the correction", "known_error": "This sort of defect wasn't checked systematically, but donors' levels deeper than 0.1 eV were 0.3 eV from measured ones on average, and anion vacancies' 0.5 eV; any level at which the 4f shell of Tm gains or loses an electron is missing, and so is any charge that needs one."}, "notes": ["Charges from +2 to −2 were calculated, in a supercell of 64 atoms whose images lie 10.0 Å apart. There, at one mean-value k-point, away from Γ, VASP relaxed 13 defect structures with PBEsol, and then, with r²SCAN, the best at each charge that the defect held. A relaxation stops, often at its first step in the second functional, once it is predicted to gain under 4 meV more in the first or 8 meV in the second, and that gain is counted. One that runs out of steps may have up to 50 meV left. The size correction (after Kumagai and Oba) uses a static permittivity of 10.0 to 11.0 by axis.", "VASP then ran HSE06 on one of the defect's structures and on the perfect cell, with the atoms held. Those are the states that were stable in r²SCAN or might become so, and the hybrid hasn't tested any other charge. The valence-band top is the perfect cell's highest level, moved by r²SCAN's step from its k-point to the true top, and the gap of 2.7 eV is HSE06's by our DFT code.", "The 4f electrons of Tm are held in the core, so any band edge, level or trapping that they would bring is left out.", "An electron that might trap itself beside it wasn't sought. Only the nearest neighbours are listed, so longer bonds may be left out.", "The remaining notes are on the crystal's structure and ground state.", "The gap in r²SCAN is typically 20 to 30% too narrow, by our tests."], "caution": "Some of these results are doubtful; see the notes after them.", "structure": {"cell": {"a": 10.509, "b": 6.455, "c": 7.669, "beta": 133.15}, "sites": [["In", "2a", 0, 0, 0], ["Ga", "2a", 0.0865, 0, 0.6668], ["Ga", "2a", 0.501, 0, 0.0054], ["Ga", "2a", 0.578, 0, 0.6665], ["Ga", "4b", 0.2498, 0.2524, 0.5026], ["Ga", "4b", 0.3363, 0.2496, 0.1729], ["N", "2a", 0.2018, 0, 0.0009], ["N", "2a", 0.2747, 0, 0.6686], ["N", "2a", 0.69, 0, 0.0039], ["N", "2a", 0.7544, 0, 0.6489], ["N", "4b", 0.0246, 0.2636, 0.1807], ["N", "4b", 0.4376, 0.2522, 0.5038]], "relaxed_in": "r²SCAN", "starting_structure": "an ordered model of a disordered alloy, made by putting other elements into a structure from the Materials Project or the Crystallography Open Database and relaxing it with the learned potential PET-OMat"}, "values": {"host_band_gap_eV": 2.69, "stable_charges": [0], "transition_levels": []}, "ground_state": {"method": "r²SCAN", "program": "our DFT code", "energy_above_hull_meV_per_atom": 30, "magnetic_order": "none"}, "notes_on_the_results": {"notes": ["The defect is neutral at every Fermi level, with no level found in the gap. No positive state was found to be stable in the gap. No negative state was found to be stable in the gap.", "Counting from the valence-band top, the study from r²SCAN's energies, in the same gap, has no level in the gap.", "At a charge of 0, it has 4 N at 2.15 to 2.18 Å, where In had 4 N at 2.10 Å.", "HSE06 often makes so wide a gap too narrow, by a few tenths of an eV or, in the widest, by over 2 eV, so levels may lie further from one edge or both than is given, and one just inside the true gap may be missed."]}, "run_times": {"this_property": ["Our DFT code, r²SCAN single point (16 atoms, 45 k-points): 10 s on 4 vCPUs (AMD EPYC).", "Our DFT code, HSE06 single point (16 atoms, 45 k-points): 62 s on 16 vCPUs (AMD EPYC).", "Our DFT code, r²SCAN single point with band energies (16 atoms, 100 k-points, bands at 4 k-points): 15 s on 4 vCPUs (AMD EPYC).", "Our DFT code, r²SCAN DFPT Γ-point phonons, permittivity and Born charges with their ground state (16 atoms, 96 k-points, 336-point k-mesh for the density and further k-points of its own for the field's response): 2.1 min on 16 vCPUs (AMD EPYC).", "pydefect, finite-size charge corrections, 14 runs: 2 to 3 s each on 4 vCPUs, summing to 29 s.", "Its runs, timed or not, include those on the perfect crystal, and the semilocal search for the defect's structures."]}}